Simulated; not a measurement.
{"material": "amorphous SiO₂/largely crystalline HfO₂ with an oxide layer of Dy, at 3.6×10¹⁴ cations/cm²", "family": "thinner and thicker dipole layers between amorphous silica and largely crystalline hafnia", "design": {"dopant": "Dy", "codopant": null, "share": 50, "cations": 4}, "added_cations_1e14_per_cm2": {"Dy": 3.63}, "method": "Learned potentials made this structure. NEP89 quenched the two films, and PET-MAD relaxed them, and then, with every mass set to 25 u, melted the middle of the stack at 5000 K, held it at 3200 K for 4.5 ps, cooled it to 1400 K in 9 ps and then to 100 K, and relaxed it. r²SCAN in our DFT code at 500 eV (PAW, Γ point, dipole correction) then relaxed it for up to 12 steps, towards 0.12 eV/Å. Atoms tagged 0 stayed where the potentials put them, and those tagged 2 moved as one body. The undoped stacks' and crystalline oxides' values were calculated beforehand in our DFT code, with the same PAW files. A threshold shift is the vacuum step of a blank, which is the same stack with a layer of HfO₂, less this stack's. The learned potential is poor for open 4f shells, so it melted Y in place of Dy, and only the DFT relaxation tells the two apart. There Dy is trivalent, with its 4f electrons held in the core, so their levels are left out of the gap. The blank's layer has as many cations as this one. What HSE06 adds to the blank is taken from a blank with eight. No cell was tested for whether bonds still join the silica to the hafnia.", "check_against_measurements": "At this dose the method failed its check. With La, Al and Y, mean shifts from the blank were 0.165 V off, where predicting no shift gives 0.166, though the three came out in the measured order. From the stack with no layer, which wasn't the check's zero, they were 0.05 V off. The measured values were interpolated or scaled from other doses, and the other elements and quantities are unchecked at this one. Measured with Dy alone, in other stacks: about −0.25 V from a 1 nm cap, of which an unknown share reached the interface (Van Elshocht et al., Journal of Vacuum Science and Technology B 27, 209, 2009).", "limits": "There is no silicon channel, gate metal or fixed charge, and the layer was put at the interface by hand. The potentials have no explicit long-range electrostatics. PET-MAD's energies favour large dipoles more than r²SCAN's do, so it probably exaggerates differences between layers. The slab's free faces can set its gap. The melt's height is fixed by an assumed volume for each oxide, which the added thickness mostly repeats.", "note": "This is one small glass. Its step scatters from glass to glass by 0.6 to 1.2 V, depending on the layer, so only the mean of many is a prediction. A state's shares are as our DFT code divides it among the atoms, and another division would give other shares.", "caution": "Some of these results are doubtful; see the notes after them.", "zero_of_the_shifts": "The blank only adds HfO₂ to HfO₂, which should shift nothing, yet its vacuum step lies 0.21 ± 0.05 V from that of the stack with no layer, for an unknown cause. So the zero of these shifts is unsure by about that much, and those from the blank were mostly more negative than the measured ones. This layer's mean shift is negative from the blank and positive from the stack with no layer, so the calculation doesn't show which way it moves a threshold.", "threshold_shift_of_all_cells_V": {"mean": -0.096, "standard_error": 0.072, "cells": 127, "mean_from_the_stack_with_no_layer": 0.116}, "r2SCAN": {"vacuum_step_hafnia_less_silica_eV": -0.829, "slab_gap_eV": 4.315, "highest_filled_state_shares": {"O": 0.94, "Si": 0.0, "Hf": 0.05, "Dy": 0.0}, "lowest_empty_state_shares": {"O": 0.4, "Si": 0.0, "Hf": 0.6, "Dy": 0.0}, "threshold_shift_V": 0.137, "largest_force_left_eV_per_angstrom": 0.275, "dopants": {"Dy": {"effective_coordination_number": 5.5, "oxygen_bond_angstrom": 2.26, "share_of_its_oxygens_on_Si": 0.55, "share_of_its_oxygens_on_Hf": 0.65}}, "Si_O_Si_bridges": 40, "oxygens_on_one_Si": 15, "O_O_bonds": 0}, "structure_from_the_learned_potentials": {"cell_angstrom": [10.5, 10.5, 28.0], "elements": "O Si O O Si O O O O O O O Si Si O O Si Si O O Si O O O O O O Si Si O Si Si O Si Si Si O Si O O O Si Si O O O O O Si Si O O Si Si O O O O O O Si O O O O Si O O O O Si O O O O Hf O O Hf O O O O O O O Hf O O O O O O Hf O O O O Hf O O O Hf Hf O O Hf Hf O O O O O O O O Hf O Hf O Hf Hf O Hf O Hf O Hf O Hf Hf O Hf O O Hf O Hf Hf O O Hf O Hf O Dy O Dy Dy O O Dy O O", "tags": "1110101000100111000001001001111110110001010111110001001000010100101100101222221122111122212121221122121111222111111212221222212121112121222112111111111111", "positions_angstrom": [[4.222, 4.654, 12.708], [2.247, 6.785, 11.179], [0.114, 1.74, 10.472], [10.174, 3.996, 5.309], [5.631, 1.104, 11.988], [6.128, 1.006, 5.787], [5.832, 1.31, 10.386], [4.032, 7.667, 8.41], [0.287, 7.834, 7.625], [8.171, 8.088, 7.974], [6.386, 10.411, 12.753], [9.475, 1.37, 5.7], [5.433, 10.312, 6.681], [3.362, 4.211, 9.644], [9.794, 8.549, 9.968], [10.197, 8.789, 12.517], [9.619, 8.668, 8.375], [2.504, 10.096, 6.943], [2.319, 4.42, 5.687], [2.261, 8.677, 6.141], [0.765, 8.012, 6.08], [6.8, 7.017, 9.981], [1.303, 0.606, 6.57], [10.314, 9.224, 5.47], [6.691, 5.103, 11.761], [5.412, 8.695, 6.364], [7.575, 3.194, 5.611], [1.238, 3.795, 13.931], [2.195, 9.073, 15.915], [2.247, 3.114, 10.106], [7.015, 6.701, 11.562], [9.18, 1.104, 10.614], [10.292, 4.201, 9.909], [4.936, 7.294, 7.106], [5.42, 4.124, 11.797], [0.775, 3.22, 10.769], [6.409, 2.52, 7.913], [6.594, 1.3, 8.974], [6.242, 6.45, 7.553], [4.125, 0.98, 12.613], [8.523, 5.543, 8.533], [9.926, 7.722, 11.359], [10.264, 0.127, 6.354], [8.189, 1.291, 9.395], [0.763, 3.584, 12.348], [5.891, 2.694, 12.551], [2.815, 5.562, 10.328], [6.234, 7.646, 12.558], [9.132, 2.937, 6.017], [0.816, 5.0, 5.941], [6.099, 10.469, 8.164], [2.106, 8.011, 10.17], [6.217, 2.586, 6.288], [9.75, 4.507, 8.407], [0.645, 6.615, 11.587], [9.269, 3.171, 7.621], [0.504, 5.069, 7.539], [4.152, 6.164, 6.23], [0.719, 6.55, 5.377], [4.29, 9.234, 10.681], [3.755, 4.588, 6.46], [3.022, 7.141, 12.568], [2.544, 9.824, 8.535], [3.454, 4.271, 8.024], [9.635, 7.929, 15.017], [7.463, 6.754, 8.546], [4.819, 3.883, 10.293], [8.743, 0.5, 11.935], [3.888, 0.28, 6.54], [4.923, 3.544, 5.962], [3.372, 8.758, 9.473], [9.679, 10.195, 7.817], [4.024, 7.393, 18.897], [2.686, 2.408, 20.671], [10.46, 2.399, 20.866], [4.09, 7.649, 21.161], [2.718, 0.651, 22.622], [7.969, 0.651, 22.622], [10.333, 3.912, 17.018], [9.392, 5.809, 17.04], [10.454, 5.896, 20.87], [7.964, 4.15, 22.637], [0.864, 2.028, 17.484], [6.736, 4.038, 18.555], [3.716, 0.818, 18.993], [3.871, 2.384, 17.014], [9.336, 4.146, 21.162], [2.714, 4.148, 22.632], [0.279, 0.644, 22.681], [8.889, 9.468, 17.054], [2.677, 5.894, 20.674], [6.01, 9.157, 17.575], [7.927, 5.894, 20.676], [7.952, 5.76, 18.505], [7.936, 2.41, 20.676], [10.46, 9.394, 20.862], [6.537, 0.981, 18.234], [4.687, 7.443, 14.915], [1.427, 2.399, 22.254], [7.966, 7.647, 22.627], [3.618, 5.868, 16.738], [5.525, 7.654, 22.691], [4.856, 7.574, 17.008], [3.846, 5.716, 14.386], [0.914, 7.258, 18.506], [9.242, 4.093, 19.0], [4.09, 4.15, 21.161], [6.678, 2.402, 22.258], [5.206, 9.399, 20.869], [5.061, 0.872, 15.351], [3.571, 9.315, 16.745], [6.383, 6.302, 17.357], [8.626, 7.692, 18.872], [1.489, 4.381, 18.018], [9.47, 0.57, 14.86], [0.275, 7.647, 22.686], [2.564, 2.516, 18.528], [5.53, 0.65, 22.684], [9.342, 7.645, 21.158], [5.522, 4.15, 22.69], [7.685, 9.585, 18.602], [4.095, 0.652, 21.157], [2.714, 7.647, 22.629], [6.674, 5.899, 22.261], [5.211, 2.403, 20.868], [7.874, 2.421, 18.636], [5.203, 5.902, 20.875], [10.168, 7.795, 16.978], [2.684, 9.398, 20.673], [2.452, 6.11, 18.575], [4.294, 2.296, 14.264], [0.082, 3.76, 15.049], [1.426, 9.394, 22.253], [8.632, 6.851, 11.736], [7.936, 9.397, 20.674], [9.978, 0.686, 16.682], [0.272, 4.146, 22.688], [9.346, 0.646, 21.156], [6.676, 9.399, 22.255], [4.924, 4.109, 15.061], [9.054, 0.662, 18.991], [1.422, 5.894, 22.258], [0.965, 9.795, 16.703], [4.782, 0.448, 17.301], [3.776, 4.168, 19.061], [5.05, 4.276, 17.254], [2.373, 9.27, 14.329], [4.478, 8.993, 12.885], [0.927, 7.501, 13.887], [2.387, 2.718, 14.287], [1.858, 5.324, 14.124], [8.5, 9.652, 13.685], [1.613, 7.524, 16.017], [8.838, 2.481, 16.895]]}, "structure_after_r2SCAN": {"cell_angstrom": [10.5, 10.5, 28.0], "elements": "O Si O O Si O O O O O O O Si Si O O Si Si O O Si O O O O O O Si Si O Si Si O Si Si Si O Si O O O Si Si O O O O O Si Si O O Si Si O O O O O O Si O O O O Si O O O O Si O O O O Hf O O Hf O O O O O O O Hf O O O O O O Hf O O O O Hf O O O Hf Hf O O Hf Hf O O O O O O O O Hf O Hf O Hf Hf O Hf O Hf O Hf O Hf Hf O Hf O O Hf O Hf Hf O O Hf O Hf O Dy O Dy Dy O O Dy O O", "tags": "1110101000100111000001001001111110110001010111110001001000010100101100101222221122111122212121221122121111222111111212221222212121112121222112111111111111", "positions_angstrom": [[3.911, 4.387, 12.65], [2.217, 6.749, 11.144], [0.062, 1.672, 10.549], [10.174, 3.996, 5.309], [5.539, 1.197, 11.966], [6.128, 1.006, 5.787], [5.82, 1.308, 10.37], [4.032, 7.667, 8.41], [0.287, 7.834, 7.625], [8.171, 8.088, 7.974], [6.245, 10.522, 12.794], [9.475, 1.37, 5.7], [5.433, 10.312, 6.681], [3.316, 4.175, 9.623], [9.795, 8.452, 9.948], [10.014, 8.628, 12.501], [9.619, 8.668, 8.375], [2.504, 10.096, 6.943], [2.319, 4.42, 5.687], [2.261, 8.677, 6.141], [0.765, 8.012, 6.08], [6.763, 7.023, 9.971], [1.303, 0.606, 6.57], [10.314, 9.224, 5.47], [6.352, 5.287, 11.912], [5.412, 8.695, 6.364], [7.575, 3.194, 5.611], [1.009, 3.812, 13.846], [1.713, 9.076, 15.883], [2.202, 3.062, 10.06], [6.988, 6.751, 11.557], [9.147, 0.986, 10.535], [10.26, 4.155, 9.888], [4.936, 7.294, 7.106], [5.252, 4.12, 11.8], [0.732, 3.164, 10.725], [6.409, 2.52, 7.913], [6.594, 1.3, 8.974], [6.242, 6.45, 7.553], [3.992, 1.104, 12.474], [8.523, 5.543, 8.533], [9.864, 7.593, 11.309], [10.264, 0.127, 6.354], [8.189, 1.362, 9.338], [0.652, 3.6, 12.264], [5.882, 2.751, 12.497], [2.76, 5.533, 10.272], [6.47, 7.899, 12.545], [9.132, 2.937, 6.017], [0.816, 5.0, 5.941], [6.099, 10.469, 8.164], [2.091, 7.994, 10.16], [6.217, 2.586, 6.288], [9.75, 4.507, 8.407], [0.633, 6.558, 11.565], [9.269, 3.171, 7.621], [0.504, 5.069, 7.539], [4.152, 6.164, 6.23], [0.719, 6.55, 5.377], [4.273, 9.207, 10.677], [3.755, 4.588, 6.46], [3.052, 7.061, 12.506], [2.544, 9.824, 8.535], [3.454, 4.271, 8.024], [9.322, 7.891, 14.928], [7.463, 6.754, 8.546], [4.784, 3.875, 10.256], [8.6, 0.12, 11.642], [3.888, 0.28, 6.54], [4.923, 3.544, 5.962], [3.354, 8.742, 9.464], [9.679, 10.195, 7.817], [3.492, 7.461, 18.62], [2.122, 2.507, 20.413], [9.896, 2.499, 20.607], [3.526, 7.748, 20.903], [2.154, 0.75, 22.364], [7.405, 0.751, 22.364], [9.842, 4.006, 16.764], [8.919, 5.893, 16.836], [9.89, 5.995, 20.612], [7.4, 4.25, 22.378], [0.387, 2.135, 17.23], [6.286, 4.128, 18.366], [3.181, 0.924, 18.743], [3.44, 2.471, 16.769], [8.772, 4.246, 20.903], [2.15, 4.247, 22.373], [-0.285, 0.744, 22.422], [8.358, 9.59, 16.759], [2.113, 5.993, 20.416], [5.534, 9.25, 17.384], [7.363, 5.993, 20.417], [7.483, 5.838, 18.284], [7.372, 2.509, 20.417], [9.896, 9.494, 20.604], [6.053, 1.081, 18.028], [4.508, 7.539, 14.712], [0.863, 2.498, 21.995], [7.402, 7.746, 22.368], [3.268, 5.949, 16.39], [4.961, 7.753, 22.433], [4.44, 7.661, 16.798], [3.666, 5.758, 14.237], [0.315, 7.355, 18.501], [8.775, 4.154, 18.742], [3.526, 4.25, 20.902], [6.114, 2.501, 22.0], [4.642, 9.498, 20.611], [4.68, 0.866, 15.172], [3.12, 9.394, 16.6], [5.93, 6.388, 17.178], [8.132, 7.808, 18.611], [1.024, 4.519, 17.664], [9.224, 0.597, 14.578], [-0.289, 7.747, 22.428], [2.081, 2.622, 18.26], [4.966, 0.75, 22.425], [8.778, 7.744, 20.9], [4.958, 4.25, 22.432], [7.2, 9.71, 18.353], [3.531, 0.751, 20.899], [2.15, 7.746, 22.37], [6.11, 5.999, 22.003], [4.647, 2.502, 20.61], [7.418, 2.504, 18.372], [4.639, 6.001, 20.616], [9.655, 7.905, 16.914], [2.12, 9.497, 20.414], [1.886, 6.272, 18.257], [3.99, 2.38, 14.151], [-0.271, 3.898, 14.816], [0.862, 9.494, 21.995], [8.622, 6.606, 11.608], [7.372, 9.497, 20.416], [9.53, 0.77, 16.418], [-0.292, 4.245, 22.429], [8.782, 0.746, 20.898], [6.112, 9.498, 21.997], [4.727, 4.149, 14.944], [8.567, 0.76, 18.745], [0.858, 5.994, 21.999], [0.473, 9.817, 16.62], [4.316, 0.53, 17.109], [3.228, 4.28, 18.808], [4.598, 4.366, 17.11], [1.884, 9.132, 14.29], [4.469, 9.027, 12.841], [0.632, 7.361, 13.912], [2.062, 2.669, 14.264], [1.692, 5.305, 14.044], [8.249, 9.526, 13.527], [1.22, 7.5, 16.154], [8.365, 2.543, 16.606]]}, "notes_on_the_results": {"known_limit": "Where our DFT code holds a lanthanide's 4f shell in the core, it uses pslibrary's PAW files with an added f projector. That projector was set by agreement with VASP, so a repeat in VASP isn't wholly independent. "}, "run_times": ["melt and quench of 2 cells with the learned potential PET-MAD, 64 runs (154 atoms): 2,453 to 8,651 s each on 4 vCPUs (AMD EPYC, Intel Xeon).", "r²SCAN relaxation in our DFT code, 128 runs (154 atoms): 119 to 1,497 s each on 16 vCPUs (AMD EPYC, Intel Xeon).", "HSE06 single point in our DFT code, 4 runs (154 atoms): 420 to 805 s each on 16 vCPUs (AMD EPYC, Intel Xeon)."]}